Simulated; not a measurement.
{"formula": "CuSe3I", "space_group": "R-3m", "property": "band gap under pressure", "method": {"name": "r²SCAN+rVV10, from cells of slightly less and more volume with the shape and atoms relaxed, at 0 K", "program": "dft", "known_error": "In our tests of r²SCAN on nine mostly stiff crystals without moments, the gap's dE/d ln V was on average 1.0 eV from the measured one and its dE/dP 7 meV per GPa, though a soft crystal's error per GPa can be many times that."}, "notes": ["The slopes leave out spin–orbit coupling, which can change them.", "The remaining notes are on the crystal's structure and ground state.", "r²SCAN+rVV10 puts Cu's and Ag's filled d levels too high, so such a compound's gap is typically 0.6 to 1.1 eV too narrow, and can close."], "caution": "Some of these results are doubtful; see the notes after them.", "values": {"gap_slope_with_pressure_meV_per_GPa": -3.7, "gap_slope_with_log_volume_eV": 0.08, "least_direct_gap_slope_with_log_volume_eV": -0.26, "hydrostatic_bulk_modulus_GPa": 22.7}, "structure": {"cell": {"a": 14.045, "c": 14.22}, "sites": [["Cu", "18h", 0.1649, 0.8351, 0.2207], ["Se", "18h", 0.0866, 0.9134, 0.1186], ["Se", "18h", 0.087, 0.913, 0.5404], ["Se", "18h", 0.088, 0.912, 0.8062], ["I", "18f", 0.3501, 0, 0]], "relaxed_in": "r²SCAN+rVV10", "starting_structure": "a measured one from the Crystallography Open Database"}, "ground_state": {"method": "r²SCAN+rVV10", "program": "dft", "energy_above_hull_meV_per_atom": 0, "band_gap_eV": 1.29, "band_gap_with_spin_orbit_eV": 1.24, "magnetic_order": "none"}, "notes_on_the_results": {"notes": ["With 2% less and more volume (steps of 0.02 in ln V), and the shape and atoms relaxed, the pressure changes by +0.48 and −0.42 GPa, which is a bulk modulus of 22.7 GPa. Each 1% of volume changes a by 0.14% and c by 0.72%.", "The r²SCAN+rVV10 gap changes by −3 meV when squeezed and by 0 meV when stretched, so dE/d ln V is 0.08 eV and dE/dP is −3.7 meV per GPa. The two sides differ, so that slope is rough.", "The least direct gap changes by +3 meV when squeezed and by −7 meV when stretched, so its dE/d ln V is −0.26 eV and its dE/dP is 11.5 meV per GPa. The two sides differ, so that slope is rough.", "A slope of under 1 eV in the volume is within the method's error, so even its sign is unsure."]}, "run_times": {"this_property": ["r²SCAN+rVV10 relaxation in a fixed cell, 5 runs (30 atoms, 54 k-points): from 40 s (3 steps) to 2.0 min (6 steps) on 16 vCPUs (Intel Xeon), summing to 6.1 min.", "r²SCAN+rVV10 single point with band energies, 3 runs (30 atoms, 3×3×3 k-mesh, bands at 26 k-points): 30 to 49 s each on 16 vCPUs (Intel Xeon), summing to 2.0 min.", "Together these used 2.1 vCPU-hours."]}}